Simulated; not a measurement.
{"formula": "PtCu2Au5", "space_group": "Pbam", "property": "relaxed structure and formation energy", "method": {"name": "r²SCAN", "program": "dft", "known_error": "On alloys and other crystals with few anions or none in our tests, it missed measured formation enthalpies by 0.05 eV per atom and volumes by 1.5% on average. Its competing phases and elements may have used any of our builds. Put on one zero, their energies agreed within 0.13 meV per atom in nine of ten, but about one magnetic run in fifty ended in another state."}, "notes": ["A learned potential took the relaxation's first steps, and DFT finished it. No distortion of lower symmetry was looked for, except any that an order of spins or orbitals brings, so the crystal may be unstable against one.", "The values with spin–orbit coupling rest on a further run, with no atom moved. All the others leave it out.", "The hull is built from a list of measured and predicted phases of these elements, in the same method. Most of those were relaxed by a learned potential and then loosely by DFT, which in a few left the potential's cell as it was.", "In our tests the cohesive energies of 22 transition metals missed by 0.4 eV per atom on average, and a compound carries its elements' errors in proportion.", "The states at the Fermi level are averaged over about 0.1 eV.", "A label such as Au1 counts that element's sites, in the structure's order.", "The formation energy is relative to fcc Pt, fcc Cu and fcc Au.", "Our list of phases has no other structure of this formula, so none was compared."], "structure": {"cell": {"a": 5.648, "b": 11.279, "c": 3.973}, "sites": [["Pt", "2a", 0, 0, 0], ["Cu", "4h", 0.2445, 0.1211, 0.5], ["Au", "2c", 0, 0.5, 0], ["Au", "4g", 0.0042, 0.2487, 0], ["Au", "4h", 0.2464, 0.8759, 0.5]], "relaxed_in": "r²SCAN", "before_relaxation": {"source": "a calculated one from the Alexandria database", "space_group": "Pbam", "cell": {"a": 5.679, "b": 11.331, "c": 4.069}, "sites": [["Pt", "2a", 0, 0, 0], ["Cu", "4h", 0.2442, 0.1212, 0.5], ["Au", "2c", 0, 0.5, 0], ["Au", "4g", 0.0046, 0.2485, 0], ["Au", "4h", 0.2464, 0.8763, 0.5]]}}, "values": {"formation_energy_eV_per_atom": -0.041, "energy_above_hull_meV_per_atom": 26, "cohesive_energy_eV_per_atom": 3.86, "band_gap_eV": 0.0, "states_at_fermi_level_per_eV_per_atom": 0.29, "unenhanced_sommerfeld_coefficient_mJ_per_K2_per_mol_of_atoms": 0.69, "density_g_per_cm3": 17.15, "volume_Å3_per_atom": 15.81, "magnetic_order": "none", "formation_energy_with_spin_orbit_eV_per_atom": -0.048, "band_gap_with_spin_orbit_eV": 0.0, "states_at_fermi_level_with_spin_orbit_per_eV_per_atom": 0.31, "dimensions_of_bonding": 3, "is_polar": false, "nearest_neighbours_Å": {"Cu–Au": 2.77, "Pt–Cu": 2.78}, "neighbours": {"Pt": "4 Cu at 2.78 Å and 8 Au (6 at 2.80 and 2 at 2.82 Å) [cuboctahedron]", "Cu": "10 Au at 2.77 to 2.87 Å and 2 Pt at 2.78 Å [cuboctahedron]", "Au1": "4 Cu at 2.81 Å, 6 Au (4 at 2.82 and 2 at 2.83 Å) and 2 Pt at 2.82 Å [cuboctahedron]", "Au2": "4 Cu (2 at 2.80 and 2 at 2.87 Å), 1 Pt at 2.80 Å and 7 Au (2 at 2.81, 2 at 2.82 and 3 at 2.83 Å) [cuboctahedron]", "Au3": "4 Cu (2 at 2.77 and 2 at 2.87 Å), 2 Pt at 2.80 Å and 6 Au (2 at 2.81, 2 at 2.82 and 2 at 2.83 Å) [cuboctahedron]"}, "shortest_distances_of_other_pairs_Å": {"Cu–Cu": 3.88, "Pt–Pt": 3.97}, "lowest_mixture_of_other_formulas": [{"formula": "PtCu2Au2", "space_group": "I4/mmm", "share_of_atoms": 0.625, "formation_energy_eV_per_atom": -0.108, "structure_is_from": "our own calculations"}, {"formula": "Au", "share_of_atoms": 0.375}], "energy_above_that_mixture_meV_per_atom": 26}, "notes_on_the_results": {"notes": ["No lower state came from starting with parallel or opposed spins."]}, "run_times": {"relaxation_and_ground_state": ["The learned potential PET-MAD, first guess at the structure, which DFT may not use (16 atoms): 11 s on 4 vCPUs (AMD EPYC).", "r²SCAN single point, 4 runs (16 atoms): from 27 s (144 k-points, light settings) to 2.0 min (32 k-points, spin-polarised) on 4 vCPUs (Intel Xeon), summing to 3.6 min.", "r²SCAN single point, 9 runs: from 11 s (16 atoms, 324 k-points) to 96 s (32 atoms, 72 k-points, spin-polarised, light settings) on 16 vCPUs, summing to 7.1 min.", "r²SCAN relaxation, 2 runs (16 atoms): 11 s (160 k-points, 5 steps) and 40 s (324 k-points, 4 steps) on 16 vCPUs.", "r²SCAN single point with band energies (16 atoms, 180 k-points, bands at 179 k-points): 51 s on 16 vCPUs (Intel Xeon).", "r²SCAN single point with density of states (16 atoms, 72 k-points, 576-point k-mesh for the density of states): 34 s on 16 vCPUs (Intel Xeon).", "r²SCAN+SOC single point with density of states (16 atoms, 72 k-points, 576-point k-mesh for the density of states): 3.0 min on 16 vCPUs (Intel Xeon).", "Together these used 3.5 vCPU-hours."]}}